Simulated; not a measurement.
{"formula": "FrInBi2", "space_group": "C2/c", "property": "electric field gradients and quadrupole couplings", "method": {"name": "r²SCAN+rVV10", "program": "dft", "known_error": "In our tests on 74 crystals, 83 quadrupole couplings of various elements lay typically 10% from the measured ones, and within 25% four times in five, though small ones can be far off."}, "notes": ["The gradients are for atoms at rest. Vzz is the tensor's principal value of largest size. A coupling is the size of eQVzz/h, for the isotope's tabulated quadrupole moment Q (Stone, IAEA, INDC(NDS)-0833, 2021, and for Bi arXiv:2503.19488). The gradients are calculated with harder PAW data than usual, which can change the gradients at elements other than Bi by about a tenth.", "Spin–orbit coupling is left out, which can move the gradients at and beside In and Bi. In our tests it moved some heavy elements' by next to nothing, and Bi's in Bi₂Se₃ by over half.", "The remaining notes are on the crystal's structure and ground state.", "Nearly all the compounds of Fr from which the hull is built are copies of like elements' compounds, so a missing competing phase is likelier than usual."], "caution": "Some of these results are doubtful; see the notes after them.", "values": {"sites": {"Fr": {"Vzz_1e21_V_per_m2": 8.49, "asymmetry": 0.46}, "In": {"Vzz_1e21_V_per_m2": 3.31, "asymmetry": 0.55, "isotope": "115In", "quadrupole_coupling_size_MHz": 61.8, "highest_NQR_line_MHz": 10.0}, "Bi": {"Vzz_1e21_V_per_m2": 48.4, "asymmetry": 0.52, "Vzz_axis": "towards a neighbouring Bi", "isotope": "209Bi", "quadrupole_coupling_size_MHz": 494, "highest_NQR_line_MHz": 80.6}}}, "structure": {"cell": {"a": 6.812, "b": 14.939, "c": 6.802, "beta": 111.43}, "sites": [["Fr", "4e", 0, 0.1057, 0.25], ["In", "4e", 0, 0.7457, 0.25], ["Bi", "8f", 0.1427, 0.3763, 0.1232]], "relaxed_in": "r²SCAN+rVV10", "starting_structure": "a guess, made by putting other elements into another crystal's structure, with its cell estimated from like compounds, by learned potentials and a fit to DFT's volumes"}, "ground_state": {"method": "r²SCAN+rVV10", "program": "dft", "energy_above_hull_meV_per_atom": 3, "magnetic_order": "none"}, "notes_on_the_results": {"notes": ["By Löwdin's projections, Bi's p orbital along the axis of Vzz holds 0.98 electrons, and the two across it 1.25 each on average. These counts move charge from anions to cations, so they compare only between sites with like neighbours, and to about 0.03 electron. In our tests such counts followed large changes of a gradient, but not always those of about 10%.", "At Fr and In, a coarser mesh of k-points may change the gradient by up to a quarter, or by 0.04 × 10²¹ V/m² where it is small.", "The remaining notes are on the crystal's structure and ground state.", "The ground state's bands, in r²SCAN+rVV10, touch or overlap only slightly, and that functional can close a real gap.", "Spin–orbit coupling takes the ground state's density of states at the Fermi level from 0.04 to 0.19 per eV per atom."]}, "run_times": {"this_property": ["r²SCAN+rVV10 single point with electric field gradients, 2 runs (8 atoms, 800 eV cutoff): 43 s (675 k-points) and 3.0 min (1,344 k-points) on 16 vCPUs.", "r²SCAN+rVV10 single point (8 atoms, 320 k-points): 15 s on 16 vCPUs (AMD EPYC).", "Together these used 63 vCPU-minutes."]}}